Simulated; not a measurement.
{"formula": "HgZnSe2", "space_group": "I-42d", "property": "point defect", "of": {"defect": "Li on Hg's site"}, "method": {"name": "HSE06 supercell at one k-point, with the atoms held where r²SCAN+rVV10 left them after a search in PBEsol, and corrected for its size", "program": "VASP 6.6.1, with our DFT code for the band gap and the permittivities, and pydefect 0.10.1 for the correction"}, "notes": ["Only the nearest neighbours are listed, so longer bonds may be left out.", "A shallow level's depth isn't the hybrid's own, since the model takes its mass and permittivity from the study in r²SCAN."], "caution": "Some of these results are doubtful; see the notes after them.", "values": {"host_band_gap_eV": 1.0, "stable_charges": [0, -1], "transition_levels": [{"charges": "0/-1", "above_valence_band_eV": 0.02, "below_conduction_band_eV": 0.98, "kind": "shallow acceptor"}]}, "structure": {"cell": {"a": 5.914, "c": 11.631}, "sites": [["Hg", "4a", 0, 0, 0], ["Zn", "4b", 0, 0, 0.5], ["Se", "8d", 0.2815, 0.25, 0.125]], "relaxed_in": "r²SCAN+rVV10", "starting_structure": "a calculated one from the Alexandria database"}, "ground_state": {"method": "r²SCAN+rVV10", "program": "our DFT code", "energy_above_hull_meV_per_atom": 17, "magnetic_order": "none"}, "notes_on_the_results": {"notes": ["Charges from +1 to −1 were calculated, in a supercell of 48 atoms whose images lie 11.0 Å apart. There, at one mean-value k-point, away from Γ, VASP relaxed ten defect structures with PBEsol, and then, with r²SCAN+rVV10, the best at each charge that the defect held. A relaxation stops, often at its first step in the second functional, once it is predicted to gain under 4 meV more in the first or 8 meV in the second, and that gain is counted. One that runs out of steps may have up to 50 meV left. The size correction (after Kumagai and Oba) uses a static permittivity of 14.5 to 17.3 by axis, from our DFT code's perturbation theory with r²SCAN. That functional gives this crystal a direct gap of only 0.48 eV, so the permittivity is a rough one, from a coarse k-mesh that avoids the points of high symmetry.", "VASP then ran HSE06 on three of the defect's structures and on the perfect cell, with the atoms held. Those are the states that were stable in r²SCAN or might become so, and the hybrid hasn't tested any other charge. The valence-band top is the perfect cell's highest level, moved by r²SCAN's step from its k-point to the true top, and the gap of 1.0 eV is HSE06's by our DFT code. These values leave out spin–orbit coupling, which narrows the ground state's gap by 0.08 eV.", "As the Fermi level rises through the gap, the defect's charge goes from 0 to −1. (0/−1) is shallow: no deeper state of its hole was found, and a hydrogen-like model with a calculated band mass of 0.34 free-electron masses binds it by roughly 0.02 eV. No positive state was found to be stable in the gap (though the crossing (+1/−1) lies only 0.03 eV inside the valence band).", "Counting from the valence-band top, the study from r²SCAN+rVV10's energies, in the same gap, has (0/−1) shallow, about 0.02 eV from the valence-band top by a hydrogen-like model.", "At a charge of −1, it has 4 Se at 2.53 Å, where Hg had 4 Se at 2.66 Å.", "In HSE06 some of the charge is in a band at a charge of 0, so that state is left out.", "These further numbers aren't settled. A state at a charge of 0 isn't counted, since some of the charge is in a band. If it is counted, then by HSE06's own states, at +1, 0 and −1, (0/−1) lies 0.05 eV above the valence-band top. The energy of so spread a hole depends on the cell. At its one k-point, the perfect crystal's highest filled level lies 0.18 eV below the valence-band top, and the hole gains up to 0.11 eV by exchange with itself.", "The remaining notes are on the crystal's structure and ground state.", "Only estimates put some other structures of this formula higher, so one may still be lower. They rest partly on a stored DFT result in our DFT code's r²SCAN, shifted by a fit to the scale of our DFT code's r²SCAN+rVV10, and partly on a structure that a learned potential relaxed, and DFT didn't.", "In r²SCAN+rVV10, a gap as narrow as this crystal's is often half the real one, or less."], "on_the_method": {"known_error": "Only two deep acceptors' levels were checked, which were 0.06 and 0.13 eV deeper than measured."}}, "run_times": {"this_property": ["Our DFT code, r²SCAN single point, 2 runs (8 atoms): 8 s (75 k-points) and 15 s (200 k-points) on 4 vCPUs (AMD EPYC).", "Our DFT code, r²SCAN single point with band energies, 2 runs (8 atoms, 147 k-points): 8 s (bands at 3 k-points) and 23 s (bands at 70 k-points) on 4 vCPUs (AMD EPYC).", "Our DFT code, HSE06 single point (8 atoms, 75 k-points): 44 s on 16 vCPUs (Intel Xeon).", "Our DFT code, r²SCAN single point with band energies (8 atoms, 5×5×5 k-mesh, bands at 4 k-points): 14 s on 4 vCPUs (Intel Xeon).", "Our DFT code, r²SCAN DFPT permittivity and Born charges with their ground state (8 atoms, 75 k-points): 23 min on 4 vCPUs (Intel Xeon).", "Our DFT code, r²SCAN DFPT Γ-point phonons with their ground state (8 atoms, 75 k-points): 12 min on 16 vCPUs (Intel Xeon).", "pydefect, finite-size charge corrections, 11 runs: 2 to 7 s each on 4 vCPUs (AMD EPYC), summing to 31 s.", "Its runs, timed or not, include those on the perfect crystal, and the semilocal search for the defect's structures."]}}